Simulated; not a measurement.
{"step": "H in the O vacancy → the vacancy + H on a nearby anion, in a cell of charge +1", "site": "a vacancy of O", "place": "3.4 Å into the amorphous Al₂O₃ from interface 1, the Si face, (0001), of 4H-SiC under Al₂O₃", "stack": "Al₂O₃ on 4H-SiC(0001)", "series": ["the step H in the O vacancy → the vacancy + H on a nearby anion, in a cell of charge +1, at the O vacancy of amorphous Al₂O₃ in a stack of Al₂O₃ on 4H-SiC(0001), by its depth at interface 1, the Si face, (0001), of 4H-SiC under Al₂O₃"], "model": "The clean cell has 285 atoms and is 11.1 × 11.1 Å in the plane. It repeats 12 Å of 4H-SiC and 12 Å of amorphous Al₂O₃, with no vacuum. The cell is a periodic stack of 12 Å of 4H-SiC(0001), at its own r²SCAN lattice in the plane, and 12 Å of amorphous Al₂O₃, of about 3.1 g/cm³. The channel's two faces have 13 Si–O, 7 C–Al, 6 C–O, 2 C–H and 2 Si–H bonds. The film has just enough oxygen to close every shell. The learned potentials NEP89 and PET-MAD melted the film and cooled it over about 90 ps, with restraints that kept the faces' chosen bonds, the layers and a small dipole, and kept it from crystallising. It was chosen from several such quenches for a clean gap and a weak field in the channel, in r²SCAN. r²SCAN made and undid 12 defects in it, to let it settle, and relaxed its atoms and its period. A real interface has many local structures, and this is only one model. The disorder of so small a cell leaves a built-in field of about 0.9 V/nm in the film, in HSE06, which shifts its levels with depth.", "method": "Plane-wave PAW DFT in our DFT code, with waves that fade out about a cutoff of 510 eV and end at 561, the one k-point (¼, ¼, ¼) and 0.01 eV of Gaussian smearing. A model of springs sketched routes for this step, with its possible partners and the sides from which they meet. A learned potential followed those, and proposed 4 routes. The meta-GGA r²SCAN took a single point at each one's top, and relaxed the ends of the lowest 3, with all atoms free in a fixed lattice. It ran a climbing-image nudged elastic band of five inner images on 1 of them. The screened hybrid HSE06 then relaxed that route's ends and band again. The values in the double range-separated hybrid HISS are single points on HSE06's structures. A charge's periodic images are removed by this study's own solution of Komsa and Pasquarello's model for layered dielectrics. A band edge is the bulk's in the same functional, lined up by the potential in its layer. Every functional's start, top and end were solved with a search for lower electronic states. This is one step at one site of one model, and another mechanism can be lower. The energies have no vibrations, tunnelling or temperature.", "known_errors": "Against 10 measured activation energies of H₂'s reaction with dangling bonds and of the H's loss, with zero-point terms, HSE06 was 0.35 eV off on average (16% of their size). That missed our marks, but beat predicting no change between like cases. The others' mean misses were: HISS 0.36 eV (17%), r²SCAN 0.39 eV (18%). At the Si and Ge of a channel, its barriers counted from H₂ in the gas were on average 0.33 eV too low (21%), and its energies to free an H atom 0.48 eV too high (18%). Some of the measured barriers count from H₂ dissolved in the oxide, which could move that first error by 0.1 eV (6%) either way. Those are all in Si, SiGe, SiC or SiO₂, and no other material's, passivant's or step's energy was checked. In 162 cases drawn at random, a wider search from another seed found a top over 0.1 eV lower in r²SCAN for 11, by up to 1.05 eV (65% of its barrier). In 124 cases, VASP's r²SCAN barrier on the same structures differed by 0.01 eV on average (0.9%).", "notes": ["In HSE06 and r²SCAN an atom over 5 Å away moves by over 0.4 Å between the ends, so the energies may include a change in the stack itself.", "In HSE06 the path passes a well of at least 0.29 eV, so it is more than one step, and only one of its tops was climbed.", "In r²SCAN the path passes a well of at least 0.25 eV, so it is more than one step, and only one of its tops was climbed.", "In r²SCAN another route's end, with the products placed otherwise, lies 0.16 eV under this one's, so the barrier from there is that much higher.", "The two paths differ in whether Al197–H286 changes, so some of the functionals' spread may come from that."], "conventions": "The reaction energy is the end's less the start's. Each is this route's own local minimum, with the reactants or the products side by side, and their lowest form can lie well under it. Atoms keep their numbers in the clean stack, but for added ones and the site's own H, which follow those, and z runs across the layers. Each near atom is given in one periodic image, so a bond may cross the cell's edge. An IAO charge is an atom's charge in our DFT code's intrinsic atomic orbitals. This thin cell's gap is wider than the bulk's, so it can hold a carrier on atoms that it would leave in a thick layer.", "bonds_in_HSE06": {"broken": ["O156–Al248", "Al197–O278", "O203–Al243", "Al208–O230", "O226–Al268", "Al281–H286"], "formed": ["O156–H286"]}, "barrier_eV": {"HSE06": 2.85, "HISS": 3.05, "r²SCAN": 2.95}, "reverse_barrier_eV": {"HSE06": 1.37, "HISS": 1.48, "r²SCAN": 1.23}, "reaction_energy_eV": {"HSE06": 1.48, "HISS": 1.56, "r²SCAN": 1.73}, "agreement_of_the_functionals": {"spread_of_the_barrier": "0.20 eV, or 7% of HSE06's barrier", "all_give_the_reaction_energy_one_sign": true}, "paths": {"HSE06": {"distance_along_it_angstrom": [0.0, 0.99, 1.98, 2.95, 3.97, 4.77, 5.43], "uncorrected_energy_eV": [0.0, 0.44, 0.15, 0.7, 2.81, 1.63, 1.43], "lengths_angstrom": {"O156–Al248": [2.16, 2.25, 2.42, 2.66, 2.74, 2.77, 2.86], "O156–H286": [2.79, 2.87, 2.98, 2.36, 1.32, 0.97, 0.99], "Al197–O278": [2.11, 2.08, 2.07, 2.56, 2.65, 2.65, 2.64], "Al197–H286": [1.94, 2.07, 2.46, 2.14, 1.99, 2.34, 2.42], "O203–Al243": [1.91, 2.62, 3.48, 3.67, 3.76, 3.77, 3.79], "Al208–O230": [2.04, 2.58, 2.84, 2.96, 2.96, 2.95, 2.96], "O226–Al268": [2.2, 2.36, 2.48, 2.69, 2.69, 2.68, 2.68], "Al281–H286": [1.68, 1.69, 1.86, 2.41, 3.2, 3.84, 4.1]}}, "r²SCAN": {"distance_along_it_angstrom": [0.0, 1.01, 1.97, 2.82, 3.96, 4.6, 5.29], "uncorrected_energy_eV": [0.0, 0.49, 0.25, 0.67, 2.91, 1.99, 1.68], "lengths_angstrom": {"O156–Al248": [2.17, 2.25, 2.42, 2.62, 2.71, 2.75, 2.83], "O156–H286": [2.78, 2.84, 2.97, 2.44, 1.32, 0.98, 0.99], "Al197–O278": [2.12, 2.08, 2.07, 2.5, 2.59, 2.62, 2.62], "Al197–H286": [1.93, 2.05, 2.46, 2.15, 1.99, 2.27, 2.43], "O203–Al243": [1.91, 2.69, 3.47, 3.65, 3.75, 3.75, 3.77], "Al208–O230": [2.03, 2.55, 2.83, 2.94, 2.95, 2.94, 2.94], "O226–Al268": [2.17, 2.26, 2.39, 2.59, 2.58, 2.57, 2.58], "Al281–H286": [1.68, 1.7, 1.85, 2.29, 3.21, 3.71, 4.1]}}}, "hydrogen's_vibrations_in_r²SCAN": {"moving_atoms_with_all_others_held": ["H286"], "harmonic_modes_per_cm": {"start": [775, 1072, 1589], "top": ["1380i", 859, 1244], "end": [676, 1209, 3215]}, "zero_point_energy_to_add_eV": {"barrier": {"H": -0.083, "D": -0.058}, "reverse_barrier": {"H": -0.186, "D": -0.131}, "reaction_energy": {"H": 0.103, "D": 0.073}}}, "rates": {"about": "Estimates as (kT/h) exp(−barrier/kT), with any zero-point term above, and with no entropy or tunnelling. They are for atoms that already lie as at that end, so the supply of a reactant isn't in them. A barrier under 0.15 eV has none, nor has a path with no top between its ends, or an end that is held or that lies over a dip. The isotope ratio is from the harmonic partition functions of the modes above. An error of 0.1 eV is a factor of 18 at 125 °C, and of 6 at 400 °C.", "forward at 125 °C": {"log10_per_second": {"HSE06": -22.1, "HISS": -24.6, "r²SCAN": -23.4}, "spread_in_decades": 2.5, "rate_over_that_with_D_for_every_moving_H": 2.1}, "forward at 400 °C": {"log10_per_second": {"HSE06": -7.6, "HISS": -9.1, "r²SCAN": -8.3}, "spread_in_decades": 1.5, "rate_over_that_with_D_for_every_moving_H": 1.7}, "reverse at 125 °C": {"log10_per_second": {"HSE06": -2.1, "HISS": -3.5, "r²SCAN": -0.3}, "spread_in_decades": 3.2, "rate_over_that_with_D_for_every_moving_H": 5.1}, "reverse at 400 °C": {"log10_per_second": {"HSE06": 4.3, "HISS": 3.5, "r²SCAN": 5.3}, "spread_in_decades": 1.8, "rate_over_that_with_D_for_every_moving_H": 2.7}}, "electrons_in_HSE06": {"gap of 4H-SiC, eV": 3.13, "start": {"iao_charges": {"H286": -0.22, "Al243": 1.38, "Al281": 1.2, "Al197": 1.23, "O156": -0.85}}, "top": {"iao_charges": {"H286": 0.21, "Al243": 1.03, "Al281": 1.18, "Al197": 1.23, "O156": -0.81}, "localised orbitals over the valence edge of 4H-SiC": [{"eV": -0.69, "spin": "both", "filling": 1.0, "largest_shares": {"H286": 0.16, "Al243": 0.09, "O156": 0.07, "Al281": 0.07}}, {"eV": 3.15, "spin": "both", "filling": 0.0, "largest_shares": {"Al281": 0.12, "H286": 0.11, "O156": 0.04, "O196": 0.03}}]}, "end": {"iao_charges": {"H286": 0.41, "Al243": 1.05, "Al281": 1.02, "Al197": 1.18, "O156": -0.73}, "localised orbitals over the valence edge of 4H-SiC": [{"eV": -0.5, "spin": "both", "filling": 1.0, "largest_shares": {"Al243": 0.2, "Al281": 0.19, "Al197": 0.09, "O238": 0.05}}]}}, "ends_in_HSE06": {"start": [{"atom": "H286", "bonds_angstrom": {"Al281": 1.677}}, {"atom": "Al243", "bonds_angstrom": {"O285": 1.729, "O187": 1.774, "O194": 1.778, "O203": 1.909}, "bond_angles_degrees": [80.6, 107.0, 112.2, 114.0, 117.2, 120.0]}, {"atom": "Al281", "bonds_angstrom": {"H286": 1.677, "O242": 1.812, "O204": 1.85, "O238": 1.923, "O196": 1.925}}, {"atom": "Al197", "bonds_angstrom": {"O156": 1.887, "O152": 1.887, "O159": 1.907, "O238": 1.955, "O278": 2.109}}, {"atom": "O156", "bonds_angstrom": {"Si141": 1.677, "Al197": 1.887, "Al248": 2.165}, "bond_angles_degrees": [107.7, 119.5, 120.2]}], "end": [{"atom": "H286", "bonds_angstrom": {"O156": 0.99}}, {"atom": "Al243", "bonds_angstrom": {"O285": 1.76, "O194": 1.762, "O187": 1.854}, "bond_angles_degrees": [100.4, 103.8, 123.5]}, {"atom": "Al281", "bonds_angstrom": {"O242": 1.819, "O204": 1.881, "O196": 1.922, "O238": 1.965}, "bond_angles_degrees": [77.8, 84.0, 85.7, 91.3, 126.4, 135.9]}, {"atom": "Al197", "bonds_angstrom": {"O159": 1.823, "O152": 1.84, "O238": 1.841, "O156": 1.958}, "bond_angles_degrees": [83.2, 92.5, 95.7, 104.1, 111.9, 162.5]}, {"atom": "O156", "bonds_angstrom": {"H286": 0.99, "Si141": 1.775, "Al197": 1.958}, "bond_angles_degrees": [105.3, 106.3, 124.3]}]}, "near_atoms_in_HSE06_angstrom": {"start": {"H286": [-0.77, -0.72, 1.04], "O156": [-0.09, 0.8, -1.2], "Al197": [-1.69, 0.22, -0.39], "Al243": [1.59, 1.31, 2.58], "O285": [1.74, 1.48, 0.87], "O278": [-1.32, 1.96, 0.75], "O162": [1.03, -2.39, -1.25], "Al248": [0.56, 2.59, -0.17], "Si141": [0.09, 0.7, -2.87], "O159": [-2.17, -1.41, -1.25], "Al281": [-1.99, -1.17, 2.1], "O238": [-3.14, -0.48, 0.72], "O152": [-2.75, 1.5, -1.29], "Al253": [-1.49, 1.82, 2.48], "O194": [1.62, -0.38, 3.15], "O165": [3.21, 0.05, -1.31], "O187": [0.11, 2.16, 3.06], "C132": [-0.31, -1.03, -3.47], "O160": [2.13, 2.77, -1.28], "Si147": [0.98, -2.27, -2.85], "O157": [-0.79, 3.48, -1.19], "O242": [-2.17, 0.33, 3.1], "Si144": [-2.03, -1.52, -2.9], "Al268": [-2.5, 3.12, -0.23], "C129": [1.8, 1.17, -3.52], "C125": [-1.15, 1.94, -3.55], "O196": [-1.32, -2.75, 2.97], "Si137": [-2.85, 1.45, -2.96], "O226": [-4.2, 2.19, 0.82], "Al208": [0.74, 3.73, 3.76], "O203": [2.34, 2.63, 3.74], "O230": [2.2, 5.13, 3.55]}, "top, those over 0.1 Å from the start": {"H286": [0.0, 0.0, 0.0], "O156": [-0.24, 0.55, -1.18], "Al197": [-1.92, 0.14, -0.51], "Al243": [0.8, 0.52, 1.9], "O285": [1.64, 1.5, 0.73], "O278": [-1.19, 2.34, 0.78], "Al248": [0.63, 2.89, -0.05], "O159": [-2.26, -1.48, -1.28], "Al281": [-2.03, -1.1, 2.21], "Al253": [-1.56, 1.86, 2.42], "O194": [1.48, -0.64, 3.03], "O187": [0.11, 1.83, 3.01], "O157": [-0.69, 3.57, -1.24], "O242": [-2.31, 0.43, 3.11], "Al268": [-2.3, 3.33, -0.29], "O226": [-4.3, 2.06, 1.0], "Al208": [0.56, 3.39, 3.86], "O203": [2.24, 3.06, 4.26], "O230": [2.6, 5.5, 3.46]}, "end, those over 0.1 Å from the start": {"H286": [0.44, -0.34, -1.02], "O156": [-0.14, 0.43, -1.28], "Al197": [-1.86, 0.1, -0.41], "Al243": [0.7, 0.49, 1.94], "O285": [1.56, 1.43, 0.73], "O278": [-1.16, 2.35, 0.78], "O162": [0.99, -2.24, -1.28], "Al248": [0.62, 2.88, -0.02], "Si141": [0.08, 0.65, -3.02], "Al281": [-1.98, -1.03, 2.23], "O152": [-2.65, 1.53, -1.25], "Al253": [-1.58, 1.85, 2.42], "O194": [1.48, -0.63, 3.05], "O187": [0.08, 1.85, 3.05], "O157": [-0.69, 3.56, -1.25], "O242": [-2.41, 0.48, 3.15], "Al268": [-2.29, 3.33, -0.28], "O226": [-4.3, 2.08, 0.99], "Al208": [0.55, 3.4, 3.87], "O203": [2.23, 3.07, 4.26], "O230": [2.59, 5.51, 3.47]}}, "run_times": ["r²SCAN relaxation in our DFT code (285 atoms): 49 s on 16 vCPUs (AMD EPYC).", "r²SCAN single point with a search for lower states in our DFT code, 4 runs (285 atoms): 80 to 307 s each on 16 vCPUs (AMD EPYC, Intel Xeon).", "sketches of the reaction's routes from a model of springs: 6 s on 2 vCPUs (AMD EPYC).", "searches for saddles and their ends with a learned potential, and not DFT (285 atoms): 34 s on one shared H100.", "r²SCAN single point in our DFT code, 4 runs (285 atoms): 29 to 125 s each on 16 vCPUs (AMD EPYC, Intel Xeon).", "r²SCAN relaxation of a reaction's end in our DFT code, 6 runs (285 atoms): 59 to 186 s each on 16 vCPUs (AMD EPYC, Intel Xeon).", "r²SCAN elastic band in our DFT code (285 atoms): 549 s on 16 vCPUs (AMD EPYC).", "HSE06 relaxation in our DFT code (285 atoms): 221 s on 16 vCPUs (AMD EPYC).", "HSE06 single point with a search for lower states in our DFT code (285 atoms): 33 s on one H200.", "HSE06 relaxation of a reaction's end in our DFT code, 2 runs (285 atoms): 267 to 677 s each on 16 vCPUs (AMD EPYC, Intel Xeon).", "HSE06 elastic band in our DFT code (285 atoms): 1,280 s on 32 vCPUs (AMD EPYC).", "HSE06 single point with a search for lower states in our DFT code, 3 runs (285 atoms): 507 to 594 s each on 32 vCPUs (AMD EPYC, Intel Xeon).", "HISS single point with a search for lower states in our DFT code, 3 runs (285 atoms): 869 to 1,565 s each on 32 vCPUs (Intel Xeon).", "HISS single point with a search for lower states in our DFT code (285 atoms): 75 s on one H200.", "r²SCAN displacements of hydrogen in our DFT code, 3 runs (285 atoms): 107 to 256 s each on 16 vCPUs (AMD EPYC, Intel Xeon)."]}